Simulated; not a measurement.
{"formula": "ZrRhGa5", "space_group": "P4/mmm", "property": "plasma frequency and Fermi velocity", "method": {"name": "r²SCAN", "program": "The DFT code and BoltzTraP2 26.3.1", "known_error": "In our tests on 28 metals, its plasma frequencies missed the measured ones by 13% in the median and were mostly too high, most of all in the magnets Fe and FeSn, at 1.7 and 2.6 times the measured."}, "notes": ["BoltzTraP2 interpolated the bands from 405 irreducible k-points. The sums over the Fermi surface are at 300 K, without spin–orbit coupling. The plasma frequency is Drude's, unscreened. All electrons are taken to have one mean free path λ, which isn't calculated. Correlations that make electrons heavier are left out."], "structure": {"cell": {"a": 4.199, "c": 6.677}, "sites": [["Zr", "1a", 0, 0, 0], ["Rh", "1b", 0, 0, 0.5], ["Ga", "1c", 0.5, 0.5, 0], ["Ga", "4i", 0, 0.5, 0.2951]], "relaxed_in": "r²SCAN", "starting_structure": "a calculated one, made by putting other elements into a structure from the Materials Project or the Crystallography Open Database and relaxing it with the learned potential PET-OMat"}, "values": {"plasma_frequency_eV": 5.68, "rms_fermi_velocity_1e5_m_per_s": 8.35, "resistivity_times_mean_free_path_1e-16_ohm_m2": 13.2, "lowest_plasma_frequency_eV": 4.01, "highest_plasma_frequency_eV": 6.35, "resistivity_times_mean_free_path_along_best_axis_1e-16_ohm_m2": 10.7, "resistivity_times_mean_free_path_along_worst_axis_1e-16_ohm_m2": 24.9}, "ground_state": {"method": "r²SCAN", "program": "dft", "energy_above_hull_meV_per_atom": 0, "magnetic_order": "none"}, "notes_on_the_results": {"notes": ["The plasma frequency is 6.35 eV in the ab plane and 4.01 along c, with a root mean square of 5.68. On their own k-mesh, these sums have 0.30 states per eV and atom at the Fermi level.", "The resistivity times λ is 10.7 × 10⁻¹⁶ Ω m² in the ab plane and 24.9 along c, with a harmonic mean of 13.2."]}, "run_times": {"this_property": ["r²SCAN single point with band energies, 2 runs (7 atoms, 384 k-points): 13 s (bands at 75 k-points) and 18 s (bands at 168 k-points) on 4 vCPUs (AMD EPYC).", "r²SCAN single point with band energies, 3 runs (7 atoms, 384 k-points): from 10 s to 13 s (both of those: bands at 320 k-points) on 16 vCPUs (AMD EPYC), summing to 34 s.", "BoltzTraP2, band interpolation and Boltzmann transport, 3 runs (7 atoms): from 7 s (3 bands, 75 irreducible k-points) to 8 s (3 bands, 405 irreducible k-points) on 4 vCPUs (AMD EPYC), summing to 23 s.", "Together these used 13 vCPU-minutes."]}}